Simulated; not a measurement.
{"formula": "NaBaFe2F9", "space_group": "P2_1/c", "property": "refractive index and optical absorption", "method": {"name": "r²SCAN+U by independent particles, moved to HSE06's gap, without excitons, local fields, phonons or spin–orbit coupling", "program": "dft", "known_error": "We have no test on magnets, and in our tests on 54 other crystals with direct gaps over 1.2 eV, it missed the refractive index measured below the gap by 3% on average."}, "notes": ["In a magnet one shift for all transitions is crude, and those within an ion's own shell, which colour many such crystals, are missing.", "The onsets share the error of HSE06's gap. In our tests on 44 magnetic insulators of 3d metals, HSE06 missed the measured gap, mostly an edge of absorption, by 0.7 eV on average, and was usually too wide.", "Coordinates of k are in the reciprocal axes of the conventional cell.", "The remaining notes are on the crystal's structure and ground state.", "In our tests on five chlorides and bromides, the gap in r²SCAN with a U was up to 1.5 eV too narrow. We have tested no fluoride, whose gap may be several eV too narrow.", "r²SCAN+U can choose the wrong magnetic order, or give one to a crystal that really has none."], "structure": {"cell": {"a": 5.458, "b": 17.478, "c": 8.951, "beta": 125.17}, "sites": [["Na", "4e", 0.0302, 0.0383, 0.2946], ["Ba", "4e", 0.1559, 0.7138, 0.9358], ["Fe", "4e", 0.3132, 0.1236, 0.0915], ["Fe", "4e", 0.49, 0.5811, 0.7329], ["F", "4e", 0.0867, 0.5764, 0.4984], ["F", "4e", 0.1123, 0.0825, 0.5525], ["F", "4e", 0.1147, 0.208, 0.9322], ["F", "4e", 0.2859, 0.1644, 0.2783], ["F", "4e", 0.2988, 0.6652, 0.2988], ["F", "4e", 0.3249, 0.0683, 0.9042], ["F", "4e", 0.3118, 0.5792, 0.8609], ["F", "4e", 0.4915, 0.1889, 0.7805], ["F", "4e", 0.4979, 0.0314, 0.2414]], "relaxed_in": "r²SCAN+U (U = 2.5 eV on Fe)", "starting_structure": "a measured one from the Crystallography Open Database"}, "values": {"refractive_index_at_long_wavelengths": 1.54, "electronic_permittivity": 2.37, "refractive_index_at_589_nm": 1.55, "birefringence_at_long_wavelengths": 0.005, "birefringence_at_589_nm": 0.005, "abbe_number": 47, "onset_of_direct_absorption_at_1_per_μm_eV": 5.29, "onset_above_band_gap_eV": 0.01, "onset_of_direct_absorption_at_10_per_μm_eV": 5.47, "direct_absorption_at_589_nm_per_μm": 0, "efficiency_of_an_ideal_solar_cell_0.5_μm_thick_by_direct_absorption_percent": 0.0}, "ground_state": {"method": "r²SCAN+U", "program": "dft", "energy_above_hull_meV_per_atom": 0, "magnetic_order": "antiferromagnetic"}, "notes_on_the_results": {"notes": ["Every transition is moved up by 1.35 eV, which makes the least direct gap 5.27 eV, as in HSE06. That is also its band gap.", "The transition across r²SCAN+U's least direct gap, at the zone-boundary point k = (0, 0.5, 0.5), is weak: its Kane energy 2|p|²/m is 0.06 eV, as a mean over polarisations. Several states lie at each end, and the Kane energy is summed over those at one end. No transition at that point up to 3.0 eV higher has a mean Kane energy of 1 eV.", "The polarisations' onsets lie close together: their spread, from where one reaches 1 per μm to where all do, is 0.06 eV.", "Up to 12 eV, the mean ε₂, smoothed by 0.1 eV, has 5 peaks, of which the lowest in energy and the most prominent are 0.46 at 5.5 eV, 2.1 at 6.6 eV, 1.2 at 8.1 eV and 1.6 at 9.0 eV."]}, "run_times": {"this_property": ["HSE06 single point with band energies (52 atoms, 10 k-points, bands at 6 k-points, spin-polarised): 74 s on 32 vCPUs (AMD EPYC).", "r²SCAN+U single point with independent-particle optics (52 atoms, 72 k-points, 439 bands, k·p interpolation between the k-points, spin-polarised): 7.6 min on 16 vCPUs (AMD EPYC).", "r²SCAN+U single point with independent-particle optics (52 atoms, 72 k-points, 1 k-point for the optics, 148 empty bands, spin-polarised): 6.4 min on 16 vCPUs (AMD EPYC).", "Together these used 4.4 vCPU-hours."]}}